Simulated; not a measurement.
{"formula": "Y2Ni5B4", "space_group": "C2/m", "property": "orbital make-up of the electronic states", "method": {"name": "r²SCAN, with Löwdin's projections of the states", "program": "our DFT code", "known_error": "In our tests on 61 crystals, our DFT code and VASP agreed within 0.05 eV on a centre and 1 point on a share nine times in ten, but another choice of orbitals often changes a share by 10 to 60% of itself, and typically moves a centre by 0.1 eV, or by 0.3 for an early metal's d and 0.7 for a metal's p."}, "notes": ["Our DFT code projects the states on free atoms' orbitals, made orthogonal by Löwdin's method, and our own script averages over energy, so counts and shares are approximate.", "A shell's centre is the mean energy of the middle 80% of its filled states, over all its element's atoms, and its marks are the means around their 10% and 90% points. Its count includes its share of the bonds, so a formally empty shell has one too.", "Energies are from the Fermi level, and states are counted down to −12 eV, or −17 for Y 4d and B 2p. A shell may have gaps between its marks, so its centre is a mean and needn't be a level. Weight in a distant band can pull a mark far out, and the centre too.", "Densities of states are of both spins, and are converged to about 5%, except beside narrow peaks and in dips. Those at the Fermi level are averaged over about 0.1 eV, so beside a steep edge they take in its tail.", "The rest of the states lies in shells that aren't named, such as most elements' outer s, or in no orbital, as between the atoms. Most metals' empty p shells aren't projected on, so their neighbours' counts and shares take in part of that weight.", "The d shell of Y is wide enough to take in part of the neighbours' states, so its weight in the filled states and at the Fermi level can be too high."], "structure": {"cell": {"a": 9.732, "b": 4.973, "c": 6.686, "beta": 126.79}, "sites": [["Y", "4i", 0.2758, 0, 0.848], ["Ni", "2a", 0, 0, 0], ["Ni", "8j", 0.0723, 0.2524, 0.3692], ["B", "4i", 0.222, 0, 0.3432], ["B", "4i", 0.3975, 0, 0.3508]], "relaxed_in": "r²SCAN", "starting_structure": "a calculated one, made by putting other elements into a structure from the Materials Project or the Crystallography Open Database and relaxing it with the learned potential PET-OMat"}, "values": {"filled_shells": {"Y 4d": {"electrons_per_atom": 2.1, "centre_eV": -2.88, "lower_mark_eV": -7.0, "upper_mark_eV": -0.7}, "Ni 3d": {"electrons_per_atom": 8.8, "centre_eV": -2.36, "lower_mark_eV": -4.3, "upper_mark_eV": -1.0}, "B 2p": {"electrons_per_atom": 2.8, "centre_eV": -4.5, "lower_mark_eV": -8.5, "upper_mark_eV": -1.1}}, "states_at_the_fermi_level_per_eV_per_atom": 0.45, "mean_states_per_eV_per_atom_in_ranges_from_the_fermi_level": {"−1.5 to 0 eV": 0.79, "−0.3 to 0 eV": 0.41, "0 to 0.3 eV": 0.47, "0 to 1.5 eV": 0.42}, "shares_at_the_fermi_level_percent": {"Ni 3d": 52, "B 2p": 20, "Y 4d": 17, "the rest": 11}, "states_at_the_fermi_level_per_eV_per_atom_of_its_element": {"Y 4d": 0.41, "Ni 3d": 0.51, "B 2p": 0.25}}, "ground_state": {"method": "r²SCAN", "program": "our DFT code", "energy_above_hull_meV_per_atom": 28, "magnetic_order": "none"}, "notes_on_the_results": {"notes": ["Within 1.5 eV of the Fermi level the density of states, per eV and atom and averaged over about 0.1 eV, is highest (1.79) at the lower end of that range. Within 1.5 eV of the Fermi level it is lowest (0.24) at +0.60 eV."]}, "run_times": {"this_property": ["Our DFT code, r²SCAN single point with density of states (11 atoms, 9×9×9 k-mesh, 16×16×16 k-mesh for the density of states): 62 s on 16 vCPUs (AMD EPYC)."]}}